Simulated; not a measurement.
{"formula": "RbKMnCl6", "space_group": "P312", "property": "electric field gradients and quadrupole couplings", "method": {"name": "r²SCAN+U+rVV10 (U = 1.7 eV on Mn)", "program": "dft", "known_error": "In our tests on 74 crystals, none a known magnet or with a U, 83 quadrupole couplings lay typically 10% from the measured ones, but small ones can be far off, and in four salts with nearly degenerate d orbitals Fe's Mössbauer splittings were mostly 1.6 to 3 times too large."}, "notes": ["The gradients are for atoms at rest. Vzz is the tensor's principal value of largest size. A coupling is the size of eQVzz/h, for the isotope's tabulated quadrupole moment Q (Stone, IAEA, INDC(NDS)-0833, 2021).", "The gradients are those of the magnetic state, whose order, uneven filling of the orbitals or slight distortion can give a site a gradient or an asymmetry that the structure's symmetry forbids. Where it makes a site's atoms differ, the largest is given. An NQR line leaves out the hyperfine field of that order, which would split it.", "The remaining notes are on the crystal's structure and ground state.", "In our tests on five chlorides and bromides, the gap in r²SCAN with a U was up to 1.5 eV too narrow.", "r²SCAN+U+rVV10 can choose the wrong magnetic order, or give one to a crystal that really has none."], "caution": "The crystal's structure or ground state is in some doubt; see the notes after the results.", "values": {"sites": {"Rb": {"Vzz_1e21_V_per_m2": -0.2, "asymmetry": 0.0, "isotope": "87Rb", "quadrupole_coupling_size_MHz": 0.658, "highest_NQR_line_MHz": 0.329}, "K": {"Vzz_1e21_V_per_m2": 1.93, "asymmetry": 0.0, "isotope": "39K", "quadrupole_coupling_size_MHz": 2.82, "highest_NQR_line_MHz": 1.41}, "Mn": {"Vzz_1e21_V_per_m2": -0.192, "asymmetry": 0.0, "isotope": "55Mn", "quadrupole_coupling_size_MHz": 1.53, "highest_NQR_line_MHz": 0.46}, "Cl": {"Vzz_1e21_V_per_m2": 21.0, "asymmetry": 0.1, "Vzz_axis": "towards a neighbouring Mn", "isotope": "35Cl", "quadrupole_coupling_size_MHz": 41.6, "highest_NQR_line_MHz": 20.8}}}, "structure": {"cell": {"a": 7.269, "c": 6.187}, "sites": [["Rb", "1a", 0, 0, 0], ["K", "1d", "1/3", "2/3", 0.5], ["Mn", "1f", "2/3", "1/3", 0.5], ["Cl", "6l", 0.4107, 0.0766, 0.7161]], "relaxed_in": "r²SCAN+U+rVV10 (U = 1.7 eV on Mn)", "starting_structure": "a calculated one from the Alexandria database"}, "ground_state": {"method": "r²SCAN+U+rVV10", "program": "dft", "energy_above_hull_meV_per_atom": 128, "magnetic_order": "ferromagnetic", "kind_of_order_is_decided_in_this_method": false}, "notes_on_the_results": {"notes": ["Among the atoms of Cl, Vzz lies along 6 different directions.", "By Löwdin's projections, Cl's p orbital along the axis of Vzz holds 1.62 electrons, and the two across it 1.95 each on average. These counts move charge from anions to cations, so they compare only between sites with like neighbours, and to about 0.03 electron. In our tests such counts followed large changes of a gradient, but not always those of about 10%.", "The remaining notes are on the crystal's structure and ground state.", "The magnetic order is undecided, since the lowest states are too close to rank with confidence.", "The gap depends on the order: in r²SCAN+U+rVV10 and on the same k-points, another state, with opposed spins and no net moment, has a gap that is 0.06 eV wider."]}, "run_times": {"this_property": ["r²SCAN+U+rVV10 single point with electric field gradients (9 atoms, 150 k-points, spin-polarised): 63 s on 4 vCPUs (Intel Xeon).", "r²SCAN+U+rVV10 single point (9 atoms, 150 k-points, spin-polarised): 93 s on 4 vCPUs (Intel Xeon).", "Together these used 10 vCPU-minutes."]}}